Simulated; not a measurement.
{"formula": "LaIrIn2", "space_group": "Cmcm", "property": "phonon-limited electrical resistivity", "method": {"name": "An attempt at harmonic phonons and their coupling to the electrons by linear response in PBEsol, with spin–orbit coupling", "program": "dft", "known_error": "In our tests on 16 heavy metals it gave 0.6 to 1.3 times the measured resistivities, and typically 0.85 times."}, "notes": ["The second relaxation has no spin–orbit coupling.", "It's in PBEsol since we don't run r²SCAN's linear response with spin–orbit coupling."], "values": {"resistivity_300K_microohm_cm": null}, "structure": {"cell": {"a": 4.465, "b": 10.285, "c": 8.14}, "sites": [["La", "4c", 0, 0.0648, 0.25], ["Ir", "4c", 0, 0.7865, 0.25], ["In", "8f", 0, 0.3504, 0.051]], "relaxed_in": "r²SCAN", "starting_structure": "a calculated one from the Materials Project"}, "ground_state": {"method": "r²SCAN", "program": "dft", "energy_above_hull_meV_per_atom": 0, "magnetic_order": "none"}, "notes_on_the_results": {"notes": ["No value is given. In PBEsol it has an imaginary harmonic phonon, of 0.6i meV at q = (0, 1, 0) in the reciprocal axes of the cell that is given, which is small enough to be an error of the meshes or the functional. In that phonon, La has 37% of the atoms' mean square displacement, Ir 32% and In 31%. That displacement is 100% along a. Of the mean square motion between La and its nearest neighbours (Ir), 49% is along the bonds and the rest across them. No larger mesh was tried, by our limits on a calculation's memory and time. For the linear response, the crystal was first relaxed again in PBEsol, where its volume is 3.0% smaller."]}, "run_times": {"this_property": ["PBEsol single point, 2 runs (8 atoms): 7 s (75 k-points) and 15 s (480 k-points) on 4 vCPUs (AMD EPYC).", "PBEsol relaxation (8 atoms, 240 k-points, 6 steps): 20 s on 4 vCPUs (AMD EPYC).", "PBEsol+SOC DFPT electron–phonon coupling with its ground state, Boltzmann resistivity and Eliashberg equations, completed despite an imaginary phonon (8 atoms, 324 k-points, 12-point q-mesh, 6,144-point fine k- and q-mesh): 6.7 h on 60 vCPUs (Intel Xeon).", "Together these used 403 vCPU-hours."]}}